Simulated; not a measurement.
{"formula": "NaBeVS3", "space_group": "Cmcm", "property": "magnetic ground state among collinear orders", "method": {"name": "r²SCAN", "program": "dft", "known_error": "On insulators without a U in our tests, it told rightly whether a magnet has a net moment or is an antiferromagnet in 124 of 135, missed measured ordered moments by 0.4 μB on average, and gave an order to 9 of 22 that really have none. Its competing phases and elements may have used any of our builds. Put on one zero, their energies agreed within 0.13 meV per atom in nine of ten, but about one magnetic run in fifty ended in another state."}, "notes": ["The moments are spins alone, and a site's is that within a sphere whose radius is about 0.4 of its atom's shortest bond."], "caution": "Some of these results are doubtful; see the notes after them.", "values": {"magnetic_order": "antiferromagnetic", "kind_of_order_is_decided_in_this_method": true, "net_moment_μB_per_formula_unit": 0.0, "site_moments_μB": {"V": [1.72, -1.72]}, "list_of_orders": [{"order": "the ground state's order (spins opposed in none of the V–V pairs at 3.48 Å, all at 4.78 Å and none at 6.59 Å)", "energy_meV_per_magnetic_atom": -1.1}, {"order": "spins opposed in none of the V–V pairs at 3.48 Å, all at 4.78 Å and all at 6.59 Å", "energy_meV_per_magnetic_atom": -0.5}, {"order": "spins opposed in none of the V–V pairs at 3.48 Å, half at 4.78 Å and none at 6.59 Å", "energy_meV_per_magnetic_atom": -0.4}, {"order": "parallel spins", "energy_meV_per_magnetic_atom": 0}]}, "structure": {"cell": {"a": 3.482, "b": 12.714, "c": 9.563}, "sites": [["Na", "4c", 0, 0.2542, 0.25], ["Be", "4c", 0, 0.5332, 0.25], ["V", "4a", 0, 0, 0], ["S", "4c", 0, 0.9342, 0.25], ["S", "8f", 0, 0.3766, 0.5676]], "relaxed_in": "r²SCAN", "starting_structure": "a calculated one from the Open Quantum Materials Database"}, "ground_state": {"method": "r²SCAN", "program": "dft", "energy_above_hull_meV_per_atom": 58}, "notes_on_the_results": {"notes": ["By their coarse meshes of k-points, the list's energies can be several meV off.", "Spins are parallel out to 3.48 Å, and opposed in all of the V–V pairs at 4.78 Å and in all at 5.92 Å. The spins form alternating (001) layers, 4.8 Å apart. The pairs that S bridges at over 140° are V–S–V at 4.78 Å (141°), all opposed.", "This is the lowest state found from 11 collinear starts. The list's distances and energies, per V, are from rougher runs with fewer k-points, on the structure relaxed from parallel spins. With the full k-points, and relaxed only where that promised a gain, this state lies 1.1 meV per V below parallel spins. Relaxing this order promised next to no gain, so its structure is the one to which the parallel start relaxed. The list leaves out further states, from +0.9 up.", "Without a U, the gap in r²SCAN of a compound with moments on an open d shell can be several times too narrow."]}}